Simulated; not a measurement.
{"fragment": "CHC(C)OH", "formula": "C3H2O", "face": "Rh(211)", "about": "Part of a network of reactions for the thermal atomic layer deposition of Rh on itself. The slab was cut from the crystal at rev-vdW-DF2's lattice (a = 3.811 Å), and is 8.4 Å thick, with its lowest 50% of atoms held. It has (111) terraces three atoms wide, between (100) steps. In rev-vdW-DF2's tests of this slab with Cl, CO and an adatom, a finer k-mesh than the energies' moved an energy of adsorption by up to 0.02 eV (1.3%), a wider cell (where the site was the same) by 0.006 eV (0.4%), and more held layers by 0.03 eV (1.7%), where the percentages are of those energies' mean size. The clean slab has no moment in rev-vdW-DF2, but r²SCAN+rVV10 has a magnetic state that is 2 meV an atom lower, which isn't used.", "method": "Plane-wave PAW DFT. rev-vdW-DF2 made the structures and vibrations, from starts that learned potentials proposed, and r²SCAN+rVV10, optB88-vdW and RPBE are single points on those structures. optB88-vdW is close kin to rev-vdW-DF2, so their agreement shows little, and RPBE has no dispersion, so it binds large fragments too weakly. A star marks what is adsorbed. Each fragment is alone in its cell on a clean face, where a film that grows is crowded and rough. Energies are electronic, with no zero-point energy unless they say so. The slab is Rh72, with its lowest 36 atoms held, in a cell of 1.07 nm² by 25 Å, with a dipole correction. Its k-mesh is 2×2 shifted for structures and 3×3 for energies, which are extrapolated from a Gaussian smearing of 0.2 eV. Each energy had a search for lower electronic states. rev-vdW-DF2's also tested for a magnet, and the other methods have spin only where it found one. Free molecules and solids were relaxed in rev-vdW-DF2 too, in cells and meshes of their own, and each method has one cutoff for them and the slab. Atoms count as bonded within 1.22 times the sum of their covalent radii plus 0.1 Å, and hollows of different stacking aren't told apart. Wavenumbers are with the slab held still, so by the reduced mass the stretch of a bond to one of its atoms is too low, by up to about half where that atom is much the lighter.", "search": "The learned potential PET-MAD relaxed 112 starts, which were made by docking it at random sites. It then tried 64 changes to the lowest. Another learned potential relaxed 144 more starts. DFT relaxed 2 of the proposed structures.", "known_errors": ["Against 9 binding energies of H, O and small molecules on Ru, Rh and Ir, derived from measurements, the mean absolute error was 0.33 eV (29% of the mean size) in rev-vdW-DF2, 0.49 (43%) in r²SCAN+rVV10, 0.33 (29%) in optB88-vdW and 0.29 (25%) in RPBE. In rev-vdW-DF2, all of them were too strong. RPBE's error is mostly that of NH₃ and two alkanes, which it binds too weakly or not at all. In rev-vdW-DF2, 7 differences between them of over 0.2 eV (0.61 on average) were 25% off, and 100% had the right sign. So rev-vdW-DF2 missed our pass mark (0.2 eV and 25%, with differences under 50% off and 85% right in sign). Trends between faces are barely tested. No measured case had a halogen, a precursor or a large ligand, or was on Mo or a compound.", "A random 75 early fragments were searched again, about three times as hard and from another seed. In rev-vdW-DF2 that found a state over 0.1 eV lower (3% of a mean formation energy) in 6 of them, by at most 0.8 eV. The larger ones among them had had about 50 to 65 starts on PET-MAD, where later ones have 112."], "first_starts_that_became_something_else_on_PET-MAD": {"cyclo[C(OH)CCH]*": 6, "CHCCOH*": 1, "CCHCOH*": 1, "CC(C)OH* + H*": 1}, "formation_energy_eV": {"reaction": "3 CH4(g) + H2O(g) → CHC(C)OH* + 6 H2(g)", "rev-vdW-DF2": 2.72, "r²SCAN+rVV10": 2.96, "optB88-vdW": 2.81, "RPBE": 4.09, "range": "1.37 eV, 44% of their mean size (0.24 eV without RPBE)", "signs": "agree"}, "in_rev-vdW-DF2": {"bonded": "C to 3 Rh; C to 2 Rh", "bonds_to_the_slab_Å": {"C1–Rh(s)": [1.94, 2.0, 2.01], "C3–Rh(s)": [2.04, 2.09]}, "own_bonds_Å": {"C1–C2": 1.44, "C2–C3": 1.42, "C3–H4": 1.1, "C2–O5": 1.34, "O5–H6": 0.99}, "bader_charge_e": -0.41, "bader_charges_e": {"C1": -0.33, "C2": 0.58, "C3": -0.22, "H4": 0.07, "O5": -1.07, "H6": 0.56}, "work_function_eV": {"clean": 5.15, "with_it": 5.0}, "d_band_centre_of_the_bonded_atoms_when_clean_eV": -1.76, "largest_move_of_a_slab_atom_Å": 0.11, "wavenumbers_cm-1": "41 185 291 308 389 391 575 619 620 647 771 976 1063 1176 1322 1411 2989 3416", "poses_and_their_eV_above_it_on_the_structures_mesh": [["C to 3 Rh; C to 2 Rh", 0.0], ["C to 3 Rh; C to 2 Rh", 0.39]], "structure_Å": "C1 0.00 0.00 0.09; C2 -0.52 -0.40 1.37; C3 -1.25 -1.61 1.47; H4 -1.54 -1.94 2.48; O5 -0.30 0.38 2.44; H6 0.20 1.17 2.13; Rh(s) -1.34 0.51 -1.32; Rh(s) 0.78 -1.23 -1.28; Rh(s) 1.15 1.40 -0.62; Rh(s) -2.78 -1.28 0.09; Rh(s) -0.70 -3.00 0.08"}, "run_times": ["a search for a fragment's poses with the learned potential PET-MAD (78 atoms): 558 s on 16 vCPUs (AMD EPYC).", "relaxations with a learned potential, and not DFT (78 atoms): 21 s on one shared H100.", "rev-vdW-DF2 relaxation of a slab, 3 runs (72 to 78 atoms): 34 to 119 s each on 16 vCPUs (AMD EPYC).", "rev-vdW-DF2 single point on a slab, with a search for lower electronic states, 3 runs (72 to 78 atoms): 25 to 500 s each on 16 vCPUs (AMD EPYC).", "r²SCAN+rVV10 single point on a slab, with a search for lower electronic states, 2 runs (72 to 78 atoms): 122 to 204 s each on 16 vCPUs (AMD EPYC).", "optB88-vdW single point on a slab, with a search for lower electronic states, 2 runs (72 to 78 atoms): 38 to 59 s each on 16 vCPUs (AMD EPYC).", "RPBE single point on a slab, with a search for lower electronic states, 2 runs (72 to 78 atoms): 29 to 71 s each on 16 vCPUs (AMD EPYC).", "rev-vdW-DF2 force constants of an adsorbate by finite differences in the DFT code (78 atoms): 607 s on 16 vCPUs (AMD EPYC)."]}